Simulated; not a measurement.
{"formula": "Pb4(BO3)2(SO4)", "space_group": "P2_1/c", "property": "relaxed structure and ground state", "method": {"name": "BEEF-vdW", "program": "VASP 6.6.1", "in_general": "The crystal is relaxed with density functional theory in VASP, a plane-wave PAW code, using BEEF-vdW, a nonlocal van der Waals functional that was trained on molecules, solids and surfaces, with spin. DFT starts from a learned potential's guess (PET-MAD or PET-OMat) where that lies near the starting structure, and from the starting structure too where the guess goes far. A few collinear magnetic orders are tried wherever a moment survives, and the relaxation keeps the starting symmetry unless such an order lowers it. All this is at 0 K, for perfectly ordered crystals, without zero-point energy, spin–orbit coupling or a Hubbard U. VASP gives the energies, forces and stresses, and our own optimiser moves the atoms and the cell, with the stress corrected for the finite cutoff.", "caveats": ["Spin–orbit coupling, which is left out, may narrow this gap. In our tests on 186 insulators with lead, pooled over methods from PBE and r²SCAN to hybrids and G₀W₀, it took 0.3 eV off the gap in the median, and up to 1.4."]}, "values": {"volume_Å3_per_atom": 15.84, "density_g_per_cm3": 6.43, "formation_energy_eV_per_atom": -1.684, "band_gap_eV": 3.1, "least_direct_gap_eV": 3.14, "magnetic_order": "none"}, "structure": {"cell": {"a": 7.134, "b": 16.292, "c": 9.849, "beta": 109.85}, "sites": [["Pb", "4e", 0.0047, 0.1877, 0.4243], ["Pb", "4e", 0.1422, 0.0612, 0.7872], ["Pb", "4e", 0.3494, 0.0675, 0.2057], ["Pb", "4e", 0.4574, 0.669, 0.914], ["B", "4e", 0.2091, 0.2449, 0.2303], ["B", "4e", 0.265, 0.5031, 0.9985], ["S", "4e", 0.2855, 0.6299, 0.509], ["O", "4e", 0.0686, 0.202, 0.7496], ["O", "4e", 0.0921, 0.5945, 0.5047], ["O", "4e", 0.1837, 0.5111, 0.8488], ["O", "4e", 0.2306, 0.067, 0.5679], ["O", "4e", 0.261, 0.2451, 0.108], ["O", "4e", 0.2841, 0.1828, 0.3337], ["O", "4e", 0.2918, 0.7205, 0.54], ["O", "4e", 0.3162, 0.6163, 0.3682], ["O", "4e", 0.3839, 0.5664, 0.0755], ["O", "4e", 0.4511, 0.5906, 0.6298]], "relaxed_in": "BEEF-vdW", "starting_structure": "a measured one from the Crystallography Open Database", "before_relaxation": {"space_group": "P2_1/c", "cell": {"a": 6.936, "b": 15.878, "c": 9.605, "beta": 110.77}, "sites": [["Pb", "4e", 0.0065, 0.1779, 0.4249], ["Pb", "4e", 0.1447, 0.0603, 0.7964], ["Pb", "4e", 0.3497, 0.0714, 0.2047], ["Pb", "4e", 0.4379, 0.6756, 0.9053], ["B", "4e", 0.2041, 0.2479, 0.2257], ["B", "4e", 0.263, 0.5039, 0.9989], ["S", "4e", 0.2847, 0.6338, 0.512], ["O", "4e", 0.0576, 0.1973, 0.7388], ["O", "4e", 0.0853, 0.5986, 0.4966], ["O", "4e", 0.1791, 0.5066, 0.8438], ["O", "4e", 0.2309, 0.0648, 0.5754], ["O", "4e", 0.2607, 0.2471, 0.1042], ["O", "4e", 0.2796, 0.1848, 0.3329], ["O", "4e", 0.2956, 0.7232, 0.5596], ["O", "4e", 0.3177, 0.631, 0.369], ["O", "4e", 0.3844, 0.5701, 0.0724], ["O", "4e", 0.4489, 0.589, 0.6284]]}}, "measured": ["Measured at 294 K: a = 6.936 Å, b = 15.878 Å, c = 9.605 Å and β = 110.77° (Ruan et al., Journal of Solid State Chemistry, 2018; COD 1561146). The relaxed volume is 8.9% larger. In the measured cell, the relaxed fractional coordinates put every atom within 0.24 Å of its measured place."], "notes_on_the_results": {"notes": ["Relaxed Pb₄(BO₃)₂(SO₄): space group P2_1/c, 68 atoms in the primitive cell, 15.84 Å³ per atom, 6.43 g/cm³", "Neighbours: Pb1 has 5 O at 2.36 to 2.71 Å [1 more O at 3.09 Å]. Pb2 has 4 O (3 at 2.35 to 2.45 and 1 at 2.78 Å) [PbO₄, all to one side, with angles of 72 to 160°; 2 more O at 3.10 to 3.14 Å]. Pb3 has 5 O (3 at 2.34 to 2.48 and 2 at 2.83 to 2.84 Å) [1 more O at 3.05 Å]. Pb4 has 5 O at 2.48 to 2.73 Å [1 more O at 3.06 Å]. B1 and B2 have 3 O at 1.38 to 1.41 Å. S has 4 O (1 at 1.48, 1 at 1.49 and 2 at 1.51 Å). O1, O3, O5 and O9 have 1 B at 1.38 to 1.40 Å and 2 Pb at 2.34 to 2.63 Å. O2 has 1 S at 1.48 Å. O4 and O6 have 1 B at 1.39 to 1.41 Å and 3 Pb at 2.40 to 2.73 Å. O7 and O10 have 1 S at 1.51 Å and 2 Pb at 2.68 to 2.84 Å. O8 has 1 S at 1.49 Å and 1 Pb at 2.83 Å (S–O–Pb 133°). The shortest Pb–B distance is 2.92 Å and Pb–Pb 3.63 Å.", "DFT ends in this structure both from the starting structure and from a learned potential's guess.", "Formation energy: −1.684 eV per atom, from fcc Pb (space group Fm-3m), α-rhombohedral B (space group R-3m), orthorhombic S₈ (space group Fddd) and O₂ molecules.", "Magnetism: no moments survive from a start with parallel spins.", "Band gap (BEEF-vdW): 3.10 eV, indirect, from the zone-boundary point k = (0, 0.5, 0.5) to Γ. The least direct gap is 3.14 eV, at Γ. Spin–orbit coupling, which is left out, may narrow this gap. In our tests on 186 insulators with lead, pooled over methods from PBE and r²SCAN to hybrids and G₀W₀, it took 0.3 eV off the gap in the median, and up to 1.4. Here k is in the reciprocal axes of the conventional cell."]}, "run_times": {"this_calculation": ["The learned potential PET-MAD, first guess at the structure, which DFT may not use (68 atoms): 17 s on 4 vCPUs (Intel Xeon).", "VASP, BEEF-vdW single point, 2 runs (68 atoms, 6 k-points, spin-polarised, light settings): 7.2 to 15 min each on 32 vCPUs.", "The learned potential PET-OMat, finite-difference Hessian to precondition DFT's relaxation, 3 runs (68 atoms): 20 to 28 s each on 4 vCPUs (Intel Xeon), summing to 74 s.", "VASP, BEEF-vdW relaxation, 3 runs (68 atoms): from 53 min to 88 min (both of those: 6 k-points, 7 steps) on 32 vCPUs (AMD EPYC), summing to 3.5 h.", "VASP, BEEF-vdW single point with band energies (68 atoms, 12 k-points, bands at 89 k-points): 1.9 h on 32 vCPUs (AMD EPYC).", "Together these used 183 vCPU-hours."]}}